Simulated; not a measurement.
{"formula": "Ca3Pd7Sb4", "space_group": "C2/m", "property": "Mössbauer parameters", "of": {"nucleus": "121Sb"}, "method": {"name": "r²SCAN", "program": "dft", "known_error": "In our tests its isomer shifts missed 16 measured ones by 0.5 mm/s on average, and its quadrupole couplings missed 83 measured ones of various elements, three of them Sb's, by 10% in the median."}, "notes": ["The parameters are for atoms at rest. Velocities are for the γ ray of 37.13 keV. The coupling is eQVzz, for the ground level's tabulated quadrupole moment Q of −543 mb (Stone, IAEA, INDC(NDS)-0833, 2021). A site's number counts its element's sites in the structure's order.", "The isomer shift is against InSb, from the density at the nucleus by a straight line that is fitted to the measured shifts of 16 sites. In our tests that line put InSb itself at +0.47 mm/s, and not at zero. How well it ranks similar crystals hasn't been tested.", "Spin–orbit coupling is left out, which can move the gradients at and beside Sb. In our tests it moved some heavy elements' by next to nothing, and Bi's in Bi₂Se₃ by over half."], "values": {"sites": {"Sb1": {"isomer_shift_mm_per_s": 1.8, "quadrupole_coupling_mm_per_s": 4.31, "Vzz_1e21_V_per_m2": -9.83, "asymmetry": 0.32, "Vzz_axis": "at 25° to its shortest bond (to Pd)"}, "Sb2": {"isomer_shift_mm_per_s": 1.12, "quadrupole_coupling_mm_per_s": -6.8, "Vzz_1e21_V_per_m2": 15.5, "asymmetry": 0.65, "Vzz_axis": "at 74° to its shortest bond (to Pd)"}}, "mean_isomer_shift_mm_per_s": 1.46}, "structure": {"cell": {"a": 16.534, "b": 4.385, "c": 9.644, "beta": 124.76}, "sites": [["Ca", "2a", 0, 0, 0], ["Ca", "4i", 0.3359, 0, 0.3266], ["Pd", "2c", 0, 0, 0.5], ["Pd", "4i", 0.1329, 0, 0.869], ["Pd", "4i", 0.3009, 0, 0.6424], ["Pd", "4i", 0.4971, 0, 0.2514], ["Sb", "4i", 0.1112, 0, 0.3873], ["Sb", "4i", 0.3207, 0, 0.9446]], "relaxed_in": "r²SCAN", "starting_structure": "a calculated one from the Alexandria database"}, "ground_state": {"method": "r²SCAN", "program": "dft", "energy_above_hull_meV_per_atom": 15, "magnetic_order": "none"}, "notes_on_the_results": {"notes": ["By Löwdin's projections, Sb1's valence shell holds 1.52 s and 3.66 p electrons, of which the p orbital along the axis of Vzz holds 1.28 electrons, and the two across it 1.19 each on average; Sb2's valence shell holds 1.57 s and 3.63 p electrons, of which the p orbital along the axis of Vzz holds 1.12 electrons, and the two across it 1.25 each on average. These counts move charge from anions to cations, so they compare only between sites with like neighbours, and to about 0.03 electron. In our tests an imbalance of under 0.2 electron followed the gradient poorly. In a few test crystals an s electron was worth about −19 mm/s of shift, and a p electron +1."]}, "run_times": {"this_property": ["r²SCAN single point with electric field gradients, 2 runs (14 atoms): 22 s (324 k-points) and 38 s (675 k-points) on 16 vCPUs (AMD EPYC).", "r²SCAN single point (14 atoms, 324 k-points): 31 s on 16 vCPUs (AMD EPYC).", "Together these used 24 vCPU-minutes."]}}